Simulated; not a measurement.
{"title": "SiF₄(g) → SiF₃* + F*, at two neighbouring rebonded atoms at a step's foot (bare Si and bare Si) on otherwise H-covered Si(001)-2×1 with rebonded SB steps", "sort": "dissociative adsorption", "process": "epitaxy on Si from the vapour, or its doping, pretreatment or contamination", "equation": "SiF₄(g) → SiF₃* + F*", "surface": "H-covered Si(001)-2×1 with rebonded SB steps: a strip of the top layer, three dimers long, that repeats every eight surface spacings. The steps cross its dimer rows, and the lower terrace's first atoms are bonded to their edges. Each dangling bond bears H, except at the reacting site. The site is two neighbouring rebonded atoms at a step's foot (Si and Si), which are bare. What it costs to uncover a site isn't counted. In the equation, * marks a group on the surface.", "molecules": ["silicon tetrafluoride"], "series": [{"series": "dissociative adsorption, as the face changes (reaction: SiF₄(g) → SiF₃* + F*; crystal: Si; cover of the other sites: H)", "what_changes": "the face", "here": "(001)-2×1 with rebonded SB steps, at two neighbouring rebonded atoms at a step's foot (bare Si and bare Si)"}, {"series": "dissociative adsorption, as the reaction changes (crystal: Si; face: (001)-2×1 with rebonded SB steps; cover of the other sites: H; at two neighbouring rebonded atoms at a step's foot (bare Si and bare Si))", "what_changes": "the reaction", "here": "SiF₄(g) → SiF₃* + F*"}], "method": {"slab": "The slab has 7 atomic layers, and was built at the bulk's r²SCAN+rVV10 lattice constants. Its lowest two layers are held, as is the underside's ending of H. The top's reconstruction and cover were chosen, and weren't tested against others. For this record DFT relaxed all but the 128 held atoms of the slab's 294 (Si₂₀₄H₉₀), in a periodic cell of 15.37 by 30.75 Å at 90° (4.73 nm²) that is 25 Å high.", "dft": "Plane-wave PAW DFT in our DFT code, with a cutoff of 570 eV (around which the plane waves fade out), the single k-point (0.25, 0.25), Gaussian smearing of 0.02 eV and a dipole correction. Each gas is one molecule in a box, at the same cutoff. Structures were converged on r²SCAN+rVV10's own forces, to 0.03 eV/Å unless a doubt says otherwise, by our optimiser, in which a learned potential only chooses the next point. Each energy is then a single point with a search for lower electronic states, magnetic ones included. The values in HSE06-D3(BJ), rev-vdW-DF2 and RPBE are such single points on r²SCAN+rVV10's structures, and not those methods' own minima or saddles. RPBE has no dispersion term, so can put a state that dispersion binds, as it does a large adsorbed molecule, far too high.", "search": "Paths were searched with the potential PET-MAD (PET-MAD-S 1.6, learned from r²SCAN without spin), with D3(BJ) added. From 2 choices of reacting atoms it relaxed 112 poses with the bonds half made, tried to climb from 19 of them to saddles, and drove the bonds from 10 other starts, and found 10 paths, repeats included. One of the lowest paths was then tried in DFT. Each saddle has a negative curvature in DFT, and was followed down on both sides. A lower path, or another reaction altogether, may exist. Any barrier between the gas and the path's start wasn't searched for in DFT.", "zero_point_terms": "They are harmonic, from the vibrations of 12 atoms at and around the reacting bonds, with all the others held. Each is for r²SCAN+rVV10's own states, and needn't suit a method whose value is between others."}, "known_errors": ["This sort of step missed our check against measurements. Against 3 measured activation energies of hydrides' and HCl's sticking on Si(001) and Ge(001), with zero-point terms added and the lowest of our mechanisms for each, r²SCAN+rVV10 was off by 0.33 eV on average (98% of their mean size), and too low in each. On the same structures the error was 0.26 eV (77%) in HSE06-D3(BJ), 0.21 eV (62%) in rev-vdW-DF2, 0.19 eV (57%) in RPBE. An apparent activation energy of sticking is only a rough measure of the saddle's energy from the gas.", "In 94 random steps of this kind, a second search with two to four times the tries found a path more than 0.1 eV lower, or one with no barrier, in 6, where barriers averaged 1.0 eV. Six slower ones hadn't ended, and neither search can find a mechanism that wasn't among its routes.", "On our structures, mostly of non-metals, VASP's single points repeated 133 of r²SCAN+rVV10's barriers to 0.008 eV on average (1% of their mean size), and 159 reaction energies to 0.012 eV (1%). A finer k-mesh moved such values by under 0.01 eV on average (under 1%), and by 0.17 eV at most.", "Energies are electronic ones, extrapolated to no smearing, with no zero-point, thermal or entropy terms and no spin–orbit coupling. They hold for this slab and coverage, and the slab's size wasn't varied for this case."], "doubts": ["Some of these results are doubtful; see the notes after them."], "reacting_bonds": {"site_and_mechanism": "SiF₃ goes to a surface Si atom and F to the other", "bonds_to_form": ["Si295–Si24", "F296–Si23"], "bonds_to_break": ["Si295–F296"]}, "outcome": "One saddle was found on the path.", "values": [{"quantity": "barrier", "definition": "The energy of the saddle less that of the adsorbed complex. The path itself starts 0.42 eV above the latter, and no barrier between those two was calculated.", "eV": {"r²SCAN+rVV10": 0.46, "HSE06-D3(BJ)": 0.41, "rev-vdW-DF2": 0.18, "RPBE": 0.28}, "agreement": "The slab's 3 methods with dispersion span 0.28 eV, or 61% of r²SCAN+rVV10's value.", "zero_point_term_to_add_eV": {"r²SCAN+rVV10": -0.03}}, {"quantity": "saddle's energy from the gas", "definition": "The energy of the saddle less that of the reactants apart. It's negative where the saddle lies below the gas's level.", "eV": {"r²SCAN+rVV10": 0.18, "HSE06-D3(BJ)": 0.1, "rev-vdW-DF2": -0.05, "RPBE": 0.46}, "agreement": "The slab's 3 methods with dispersion disagree on the sign, and span 0.23 eV, or 128% of r²SCAN+rVV10's value. RPBE, without dispersion, has the same sign as r²SCAN+rVV10.", "zero_point_term_to_add_eV": {"r²SCAN+rVV10": -0.02}}, {"quantity": "reverse barrier", "definition": "The energy of the saddle less that of the path's end.", "eV": {"r²SCAN+rVV10": 2.28, "HSE06-D3(BJ)": 2.3, "rev-vdW-DF2": 2.11, "RPBE": 2.24}, "agreement": "The slab's 3 methods with dispersion span 0.19 eV, or 8% of r²SCAN+rVV10's value.", "zero_point_term_to_add_eV": {"r²SCAN+rVV10": -0.03}}, {"quantity": "largest rise", "definition": "Each method's own largest rise from one state to a later one, between the reactants and the products, among the states that it calculated. In r²SCAN+rVV10 it's from the adsorbed complex to the saddle.", "eV": {"r²SCAN+rVV10": 0.46, "HSE06-D3(BJ)": 0.41, "rev-vdW-DF2": 0.18, "RPBE": 0.46}, "agreement": "The slab's 3 methods with dispersion span 0.28 eV, or 61% of r²SCAN+rVV10's value.", "zero_point_term_to_add_eV": {"r²SCAN+rVV10": -0.03}}, {"quantity": "adsorption energy", "definition": "The energy of the adsorbed complex less that of the reactants apart. It's negative where the gas binds, before it reacts. Only places near the reacting sites were searched.", "eV": {"r²SCAN+rVV10": -0.28, "HSE06-D3(BJ)": -0.31, "rev-vdW-DF2": -0.23, "RPBE": 0.18}, "agreement": "The slab's 3 methods with dispersion agree on the sign, and span 0.08 eV, or 29% of r²SCAN+rVV10's value. RPBE, without dispersion, has the opposite sign to r²SCAN+rVV10.", "zero_point_term_to_add_eV": {"r²SCAN+rVV10": 0.01}}, {"quantity": "reaction energy", "definition": "The energy of the path's end less that of the reactants apart. It's negative where the step releases energy. The product is the minimum in which this path ends, and may not be the lowest.", "eV": {"r²SCAN+rVV10": -2.1, "HSE06-D3(BJ)": -2.2, "rev-vdW-DF2": -2.17, "RPBE": -1.77}, "agreement": "The slab's 3 methods with dispersion agree on the sign, and span 0.10 eV, or 5% of r²SCAN+rVV10's value. RPBE, without dispersion, has the same sign as r²SCAN+rVV10.", "zero_point_term_to_add_eV": {"r²SCAN+rVV10": 0.02}}], "rate_constants": {"about": "log₁₀ of rates in s⁻¹ over one saddle at one site, by harmonic transition-state theory. Each takes its method's energies, and r²SCAN+rVV10's quantum vibrations of the atoms that the zero-point terms cover, with those under 50 cm⁻¹ raised to that. The spread is that of the methods with dispersion. It isn't the whole error, since tunnelling, other paths, anharmonic motion and the other atoms' entropy are left out. None is given where a barrier is too low for the theory, or from a molecule that the method binds by under 3kT. They haven't been checked against measurements, and aren't rates of growth or etching.", "tables": [{"of": "From the gas over the saddle. It's for a free site and an ideal gas at 1 Torr, and holds while adsorbed molecules mostly desorb again. None is given where they would mostly fill the site.", "rates": [{"celsius": 400, "log10_per_second": {"r²SCAN+rVV10": 0.5, "HSE06-D3(BJ)": 1.1, "rev-vdW-DF2": 2.2, "RPBE": -1.6}, "spread_in_decades": 1.7}, {"celsius": 600, "log10_per_second": {"r²SCAN+rVV10": 1.0, "HSE06-D3(BJ)": 1.4, "rev-vdW-DF2": 2.3, "RPBE": -0.6}, "spread_in_decades": 1.3}, {"celsius": 800, "log10_per_second": {"r²SCAN+rVV10": 1.4, "HSE06-D3(BJ)": 1.7, "rev-vdW-DF2": 2.4, "RPBE": 0.0}, "spread_in_decades": 1.0}, {"celsius": 1000, "log10_per_second": {"r²SCAN+rVV10": 1.6, "HSE06-D3(BJ)": 1.9, "rev-vdW-DF2": 2.5, "RPBE": 0.5}, "spread_in_decades": 0.9}]}, {"of": "From the adsorbed complex over the saddle. The molecule can desorb instead, so this doesn't rank gases by how readily they react.", "rates": [{"celsius": 400, "log10_per_second": {"r²SCAN+rVV10": 8.6, "HSE06-D3(BJ)": 8.9, "rev-vdW-DF2": 10.7, "RPBE": null}, "spread_in_decades": 2.1}, {"celsius": 600, "log10_per_second": {"r²SCAN+rVV10": 9.3, "HSE06-D3(BJ)": 9.6, "rev-vdW-DF2": null, "RPBE": null}}, {"celsius": 800, "log10_per_second": {"r²SCAN+rVV10": null, "HSE06-D3(BJ)": 10.0, "rev-vdW-DF2": null, "RPBE": null}}]}, {"of": "Backwards from the path's end over the saddle.", "rates": [{"celsius": 400, "log10_per_second": {"r²SCAN+rVV10": -4.3, "HSE06-D3(BJ)": -4.4, "rev-vdW-DF2": -3.0, "RPBE": -3.9}, "spread_in_decades": 1.4}, {"celsius": 600, "log10_per_second": {"r²SCAN+rVV10": -0.4, "HSE06-D3(BJ)": -0.5, "rev-vdW-DF2": 0.6, "RPBE": -0.1}, "spread_in_decades": 1.1}, {"celsius": 800, "log10_per_second": {"r²SCAN+rVV10": 2.1, "HSE06-D3(BJ)": 2.0, "rev-vdW-DF2": 2.9, "RPBE": 2.3}, "spread_in_decades": 0.9}, {"celsius": 1000, "log10_per_second": {"r²SCAN+rVV10": 3.7, "HSE06-D3(BJ)": 3.7, "rev-vdW-DF2": 4.4, "RPBE": 3.9}, "spread_in_decades": 0.7}]}]}, "notes": ["HSE06-D3(BJ)'s values are less sure, since the program warned of the saddle (dispersion reference change)."], "states": {"about": "All of these are r²SCAN+rVV10's, unless a key names another method. An atom's number is its place in the cell, and a bonded neighbour is any atom within about 1.3 times the sum of the covalent radii, which at a saddle can be a mere contact. Energies count from the surface before the step, with any arriving gas far away. An imaginary wavenumber is from DFT's curvature along a direction that the optimiser's model gave, so its size is a lower limit. Bader's charges are left out where their basins were doubtful, and on a slab with covalent bonds between like atoms, where their signs can mislead. Löwdin's are on another scale, and are too positive by the electrons that their orbitals miss, as their mean shows. Atoms' moments are Hirshfeld's. A slab's gap and edges are those of the whole thin slab at its k-points, surface states and underside included, so they aren't the material's own. Those points omit Γ, so they can overstate even the slab's gap, and serve only to compare states. Where a molecule has no bound empty level, its LUMO is a state of its box. The dipole is the whole cell's, and is positive where its positive end is on top.", "in_order": [{"state": "the surface before the step", "is": "a minimum", "bonded_neighbours_Å": {"Si23": "Si55 2.37, Si54 2.38, Si27 2.50", "Si24": "Si55 2.37, Si56 2.38, Si28 2.50"}, "loewdin_charges_e": {"Si23": 0.04, "Si24": 0.04, "mean of all atoms": 0.04}, "moments_muB": {"cell": 0.0, "Si24": -0.59, "Si23": 0.59}, "gap_eV": {"r²SCAN+rVV10": 1.2, "HSE06-D3(BJ)": 1.56}, "band_edges_from_the_vacuum_eV": {"r²SCAN+rVV10": {"highest_filled": -5.09, "lowest_empty": -3.89}, "HSE06-D3(BJ)": {"highest_filled": -5.27, "lowest_empty": -3.71}}, "dipole_e_Å": 0.45}, {"state": "the arriving gas", "is": "a molecule of SiF₄", "lengths_Å": {"Si295–F296": 1.56}, "bonded_neighbours_Å": {"Si295": "F299 1.56, F298 1.56, F297 1.56, F296 1.56", "F296": "Si295 1.56"}, "loewdin_charges_e": {"Si295": 2.19, "F296": -0.47, "mean of all atoms": 0.06}, "homo_lumo_gap_eV": {"r²SCAN+rVV10": 10.54, "HSE06-D3(BJ)": 11.55}}, {"state": "the adsorbed complex", "is": "a minimum off the path, the lowest that was found with the gas whole, which may lie at another site", "energy_eV": -0.28, "lengths_Å": {"Si295–F296": 1.56, "Si295–H288": 2.86, "Si295–Si24": 3.79}, "bonded_neighbours_Å": {"Si24": "Si55 2.38, Si56 2.38, Si28 2.50", "H288": "Si20 1.49", "Si295": "F297 1.56, F296 1.56, F299 1.56, F298 1.56", "F296": "Si295 1.56"}, "loewdin_charges_e": {"Si24": 0.02, "H288": -0.07, "Si295": 2.14, "F296": -0.46, "mean of all atoms": 0.04}, "moments_muB": {"cell": 0.0, "Si23": 0.59, "Si24": -0.55}, "gap_eV": {"r²SCAN+rVV10": 1.19, "HSE06-D3(BJ)": 1.53}, "dipole_e_Å": 0.42}, {"state": "the path's start", "is": "a minimum", "energy_eV": 0.14, "lengths_Å": {"Si295–Si24": 2.63, "F296–Si23": 3.33, "Si295–F296": 1.61}}, {"state": "the saddle", "is": "a saddle", "energy_eV": 0.18, "lengths_Å": {"Si295–Si24": 2.55, "F296–Si23": 2.48, "Si295–F296": 1.66}, "angles_deg": {"F296–Si295–Si24": 87, "Si295–F296–Si23": 135}, "imaginary_wavenumber_per_cm": 66, "bonded_neighbours_Å": {"Si23": "Si55 2.34, Si54 2.38, Si27 2.48", "Si24": "Si55 2.40, Si56 2.43, Si28 2.53, Si295 2.55", "Si295": "F299 1.60, F297 1.61, F298 1.62, F296 1.66, Si24 2.55", "F296": "Si295 1.66"}, "loewdin_charges_e": {"Si23": 0.37, "Si24": -0.07, "Si295": 1.87, "F296": -0.48, "mean of all atoms": 0.04}, "gap_eV": {"r²SCAN+rVV10": 1.17, "HSE06-D3(BJ)": 1.62}, "dipole_e_Å": -0.21}, {"state": "the path's end", "is": "a minimum", "energy_eV": -2.1, "lengths_Å": {"Si295–Si24": 2.31, "F296–Si23": 1.61, "Si295–F296": 3.71}, "bonded_neighbours_Å": {"Si23": "F296 1.61, Si55 2.39, Si54 2.40, Si27 2.51", "Si24": "Si295 2.31, Si55 2.39, Si56 2.40, Si28 2.50", "Si295": "F297 1.58, F299 1.58, F298 1.58, Si24 2.31", "F296": "Si23 1.61"}, "loewdin_charges_e": {"Si23": 0.71, "Si24": -0.07, "Si295": 1.71, "F296": -0.47, "mean of all atoms": 0.04}, "gap_eV": {"r²SCAN+rVV10": 1.42, "HSE06-D3(BJ)": 1.85}, "dipole_e_Å": 0.09}]}, "structures": {"about": "Positions in Å of the reacting groups and the atoms that hold them, with the vacuum along +z. The slab is periodic in its plane, so two bonded atoms may be printed a cell apart. The minima and saddles are r²SCAN+rVV10's.", "the path's start": "Si23 7.76 10.75 13.33; Si24 11.52 10.59 13.91; Si27 7.75 13.22 13.54; Si28 11.47 13.11 13.59; Si54 5.74 9.84 12.54; Si55 9.74 9.80 12.52; Si56 13.41 9.89 12.58; Si295 10.89 9.46 16.20; F296 9.59 10.41 16.10; F297 10.46 8.73 17.56; F298 10.91 8.13 15.29; F299 12.26 10.08 16.74", "the saddle": "Si23 7.79 10.74 13.38; Si24 11.44 10.59 13.90; Si27 7.76 13.21 13.54; Si28 11.46 13.10 13.58; Si54 5.74 9.83 12.59; Si55 9.72 9.84 12.40; Si56 13.38 9.88 12.62; Si295 10.37 9.51 15.95; F296 8.97 10.31 15.52; F297 9.65 8.76 17.17; F298 10.67 8.13 15.14; F299 11.42 10.29 16.86", "the path's end": "Si23 7.71 10.64 13.71; Si24 11.51 10.66 13.70; Si27 7.75 13.14 13.58; Si28 11.47 13.16 13.56; Si54 5.76 9.87 12.56; Si55 9.61 9.84 12.50; Si56 13.46 9.87 12.55; Si295 11.40 9.84 15.86; F296 7.75 10.11 15.23; F297 10.42 10.68 16.78; F298 10.89 8.34 15.89; F299 12.80 9.84 16.59"}, "notes_on_the_results": {"doubts": ["The path's start lies 0.42 eV above the adsorbed complex. No path up to it was converged, so a higher saddle may lie there. Or a much easier way may start from that complex."]}, "run_times": ["relaxations with the learned potential PET-MAD and D3(BJ) (294 atoms): 71 s on 8 vCPUs (AMD EPYC).", "r²SCAN+rVV10 relaxation in our DFT code, with the learned potential PET-MAD choosing the steps, 4 runs (294 atoms): 147 to 1,146 s each on 16 vCPUs (AMD EPYC, Intel Xeon).", "a run of our DFT code that needed more memory, 8 runs (294 atoms): 91 to 639 s each on 16 vCPUs (AMD EPYC, Intel Xeon).", "r²SCAN+rVV10 single point in our DFT code, with a search for lower electronic states, 10 runs (294 to 299 atoms): 301 to 1,744 s each on 32 vCPUs (AMD EPYC, AMD EPYC 9755, Intel Xeon).", "search for the step's paths with the learned potential PET-MAD and D3(BJ) (299 atoms): 4,162 s on 16 vCPUs (AMD EPYC).", "r²SCAN+rVV10 relaxation in our DFT code, with the learned potential PET-MAD choosing the steps, 3 runs (294 to 299 atoms): 872 to 2,228 s each on 32 vCPUs (Intel Xeon).", "r²SCAN+rVV10 relaxation of a molecule in our DFT code, with the learned potential PET-MAD choosing the steps (5 atoms): 40 s on 8 vCPUs (Intel Xeon).", "r²SCAN+rVV10 single point of a molecule in our DFT code, with a search for lower electronic states (5 atoms): 40 s on 8 vCPUs (Intel Xeon).", "r²SCAN+rVV10 search for saddles and their ends in our DFT code, with the learned potential PET-MAD choosing the steps (299 atoms): 3,098 s on 32 vCPUs (Intel Xeon).", "rev-vdW-DF2 single point of a molecule in our DFT code, with a search for lower electronic states (5 atoms): 17 s on 8 vCPUs (Intel Xeon).", "RPBE single point of a molecule in our DFT code, with a search for lower electronic states (5 atoms): 15 s on 8 vCPUs (AMD EPYC 9755).", "HSE06-D3(BJ) single point of a molecule in our DFT code, with a search for lower electronic states (5 atoms): 32 s on 8 vCPUs (AMD EPYC 9755).", "rev-vdW-DF2 single point in our DFT code, with a search for lower electronic states (294 atoms): 628 s on 32 vCPUs (AMD EPYC 9755).", "RPBE single point in our DFT code, with a search for lower electronic states (294 atoms): 1,220 s on 16 vCPUs (Intel Xeon).", "HSE06-D3(BJ) single point in our DFT code, with a search for lower electronic states (294 atoms): 2,779 s on 32 vCPUs (AMD EPYC 9755).", "rev-vdW-DF2 single points on 3 structures in our DFT code, with a search for lower electronic states (299 atoms): 1,292 s on 32 vCPUs (AMD EPYC 9755).", "RPBE single points on 3 structures in our DFT code, with a search for lower electronic states (299 atoms): 996 s on 32 vCPUs (AMD EPYC 9755).", "HSE06-D3(BJ) single points on 3 structures in our DFT code, with a search for lower electronic states (299 atoms): 166 s on one H100.", "r²SCAN+rVV10 force constants by finite differences in our DFT code, 2 runs (294 to 299 atoms): 6,224 to 8,014 s each on 32 vCPUs (AMD EPYC, AMD EPYC 9755).", "r²SCAN+rVV10 force constants by finite differences in our DFT code, 2 runs (299 atoms): 5,489 to 8,490 s each on 16 vCPUs (Intel Xeon).", "r²SCAN+rVV10 force constants by finite differences in our DFT code (5 atoms): 202 s on 8 vCPUs (AMD EPYC 9755)."]}